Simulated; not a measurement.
{"formula": "LiGdF4", "space_group": "I4_1/a", "property": "the elastic constants, and the bulk, shear and Young's moduli", "method": {"name": "small strains, starting from the crystal as relaxed in r²SCAN+D3", "program": "our DFT code", "run_in": "r²SCAN+D3", "as_run": ["Our DFT code strained the relaxed crystal, in r²SCAN+D3."], "in_general": "The cell is strained slightly along each independent direction, its atoms are relaxed, and the elastic constants are read from the stresses, in the ground state's own method and magnetic order. The moduli are Hill's means for a dense polycrystal at 0 K. They say how a perfect crystal gives at first, and nothing of when it yields or breaks. Our DFT code, VASP or ABINIT gives the forces and stresses, and our own scripts fit the constants to them. Outside our DFT code they also relax the atoms, and they correct VASP's stress for its cutoff."}, "notes": ["Our DFT code strained the relaxed crystal, in r²SCAN+D3."], "structure": {"origin_choice": 2, "cell": {"a": 5.182, "c": 10.936}, "sites": [["Li", "4a", 0, 0.25, 0.125], ["Gd", "4b", 0, 0.25, 0.625], ["F", "16f", 0.1599, 0.0271, 0.7944]], "relaxed_in": "r²SCAN+D3", "starting_structure": "a calculated one, made by putting other elements into a structure from the Materials Project or the Crystallography Open Database and relaxing it with the learned potential PET-OMat"}, "values": {"bulk_modulus_in_GPa": 86, "shear_modulus_in_GPa": 31, "Young's_modulus_in_GPa": 84}, "notes_on_the_results": {"notes": ["Elastic constants in GPa (atoms relaxed under strains of about 1%, x along a and y in the plane of a and b): C₁₁ = 119, C₁₂ = 59.2, C₁₃ = 67.0, C₃₃ = 165, C₄₄ = 38.6, C₆₆ = 24.1, C₁₆ = 13.1.", "A polycrystal, by Hill's mean: bulk modulus 86.5 GPa, shear modulus 31.4 GPa, Young's modulus 84.1 GPa, Poisson's ratio 0.34."]}, "run_times": {"this_calculation": ["Our DFT code, r²SCAN+D3 relaxation in a fixed cell for the elastic constants, 5 runs (12 atoms, 128 k-points, spin-polarised): from 7 s (1 step) to 37 s (5 steps) on 16 vCPUs (AMD EPYC), summing to 2.0 min."]}}